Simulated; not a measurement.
{"series": "Mo adatoms on Mo(110), with a pseudomorphic cap beneath them", "what_changes": "the cap", "about": "These values are gathered from the members' own records, and the series may have further members that aren't given here. A pair of members is compared in the methods that have both. The methods disagree on it if two put it in opposite orders, each by more than any stated margin, and it's otherwise too close to tell if one is within that margin. Signs are counted likewise. A percentage is null where the mean size is within the margin. Agreement between methods doesn't show that they're right.", "quantities": [{"quantity": "barrier for hopping, in the easiest direction, in eV", "methods_and_checks": [{"for": ["none"], "about": "Plane-wave PAW in the DFT code. Sites and paths were searched on a learned potential that was corrected to each member's first method, and were converged in every semilocal one, while any hybrid's values are single points. A barrier for hopping is the highest saddle on the lowest route that was found from the adatom's lowest site to a copy of it, less that site's energy. On flat faces, mostly of metals, r²SCAN+rVV10's barriers have a median error of 26% against 87 measurements, which misses our mark of 20%."}, {"for": ["1 Nb layer", "2 Nb layers", "1 Pd layer", "1 Ag layer", "2 Ag layers", "1 Ta layer", "2 Ta layers", "1 W layer", "2 W layers"], "about": "Plane-wave PAW in the DFT code. Sites and paths were searched on a learned potential that was corrected to each member's first method, and were converged in every semilocal one, while any hybrid's values are single points. A barrier for hopping is the highest saddle on the lowest route that was found from the adatom's lowest site to a copy of it, less that site's energy. On flat faces, mostly of metals, r²SCAN+rVV10's barriers have a median error of 26% against 87 measurements, which misses our mark of 20%. No strained, capped, alloyed or partly covered metal was among them."}], "members": [{"member": "none", "r²SCAN+rVV10": 0.585, "PBEsol": 0.595, "RPBE": 0.559}, {"member": "1 Nb layer", "r²SCAN+rVV10": 0.301, "PBEsol": 0.343, "RPBE": 0.319}, {"member": "2 Nb layers", "r²SCAN+rVV10": 0.275, "PBEsol": 0.297, "RPBE": 0.271}, {"member": "1 Pd layer", "note": "Its own record lists a doubt.", "r²SCAN+rVV10": 0.309, "PBEsol": 0.689, "RPBE": 0.325}, {"member": "1 Ag layer", "note": "Its own record lists a doubt.", "r²SCAN+rVV10": 0.19, "PBEsol": 0.266, "RPBE": 0.172}, {"member": "2 Ag layers", "note": "Its own record lists a doubt. In RPBE its slab has a lower, reconstructed top layer, from which any adsorption energy counts.", "r²SCAN+rVV10": 0.245, "PBEsol": 0.326}, {"member": "1 Ta layer", "r²SCAN+rVV10": 0.454, "PBEsol": 0.499, "RPBE": 0.479}, {"member": "2 Ta layers", "r²SCAN+rVV10": 0.456, "PBEsol": 0.474, "RPBE": 0.479}, {"member": "1 W layer", "r²SCAN+rVV10": 0.771, "PBEsol": 0.772, "RPBE": 0.738}, {"member": "2 W layers", "r²SCAN+rVV10": 0.795, "PBEsol": 0.801, "RPBE": 0.761}], "agreement": {"margin": 0.02, "all methods": {"on_each_member's_sign": {"agree": 10, "disagree": 0}, "on_each_pair's_order": {"agree": 38, "disagree": 4, "too_close_to_tell": 3}}, "PBEsol against r²SCAN+rVV10": {"on_each_member's_sign": {"agree": 10, "disagree": 0}, "on_each_pair's_order": {"agree": 38, "disagree": 4, "too_close_to_tell": 3}, "mean_difference": 0.0681, "mean_absolute_difference_as_percent_of_the_mean_size": 15.5, "mean_absolute_difference_in_changes_between_members_as_percent_of_their_mean_size": 38.7}, "RPBE against r²SCAN+rVV10": {"on_each_member's_sign": {"agree": 9, "disagree": 0}, "on_each_pair's_order": {"agree": 34, "disagree": 0, "too_close_to_tell": 2}, "mean_difference": -0.00367, "mean_absolute_difference_as_percent_of_the_mean_size": 4.8, "mean_absolute_difference_in_changes_between_members_as_percent_of_their_mean_size": 11.4}}}, {"quantity": "adsorption energy, in eV", "methods_and_checks": ["Plane-wave PAW in the DFT code. Sites and paths were searched on a learned potential that was corrected to each member's first method, and were converged in every semilocal one, while any hybrid's values are single points. An adsorption energy is from the clean slab and the free atom, and is negative where the atom binds. Against 26 measured adsorption energies of metal atoms, nearly all on metals, r²SCAN+rVV10's median error is 26% (0.53 eV; always guessing the measured median gives 15%), and it binds too strongly in 21. That misses our mark of 10%."], "members": [{"member": "none", "r²SCAN+rVV10": -4.819, "PBEsol": -5.888, "RPBE": -4.673}, {"member": "1 Nb layer", "r²SCAN+rVV10": -3.869, "PBEsol": -4.931, "RPBE": -3.844}, {"member": "2 Nb layers", "r²SCAN+rVV10": -3.805, "PBEsol": -4.892, "RPBE": -3.758}, {"member": "1 Ru layer", "note": "Its own record lists a doubt.", "r²SCAN+rVV10": -5.11, "PBEsol": -6.247, "RPBE": -4.785}, {"member": "1 Pd layer", "note": "Its own record lists a doubt.", "r²SCAN+rVV10": -2.669, "PBEsol": -3.535, "RPBE": -2.22}, {"member": "2 Pd layers", "note": "Its own record lists a doubt, and the adatom is only metastable on the surface. A rearranged structure has an adsorption energy of -4.73 eV in r²SCAN+rVV10.", "r²SCAN+rVV10": -4.036, "PBEsol": -5.159, "RPBE": -3.648}, {"member": "1 Ag layer", "note": "Its own record lists a doubt.", "r²SCAN+rVV10": -2.173, "PBEsol": -2.514, "RPBE": -1.659}, {"member": "2 Ag layers", "note": "Its own record lists a doubt. In RPBE its slab has a lower, reconstructed top layer, from which any adsorption energy counts.", "r²SCAN+rVV10": -2.146, "PBEsol": -2.52, "RPBE": -1.604}, {"member": "1 Ta layer", "r²SCAN+rVV10": -4.279, "PBEsol": -5.296, "RPBE": -4.171}, {"member": "2 Ta layers", "r²SCAN+rVV10": -4.404, "PBEsol": -5.359, "RPBE": -4.287}, {"member": "1 W layer", "r²SCAN+rVV10": -5.271, "PBEsol": -6.215, "RPBE": -5.058}, {"member": "2 W layers", "r²SCAN+rVV10": -5.164, "PBEsol": -6.104, "RPBE": -4.966}], "agreement": {"margin": 0.02, "all methods": {"on_each_member's_sign": {"agree": 12, "disagree": 0}, "on_each_pair's_order": {"agree": 61, "disagree": 4, "too_close_to_tell": 1}}, "PBEsol against r²SCAN+rVV10": {"on_each_member's_sign": {"agree": 12, "disagree": 0}, "on_each_pair's_order": {"agree": 63, "disagree": 2, "too_close_to_tell": 1}, "mean_difference": -0.91, "mean_absolute_difference_as_percent_of_the_mean_size": 22.9, "mean_absolute_difference_in_changes_between_members_as_percent_of_their_mean_size": 21.2}, "RPBE against r²SCAN+rVV10": {"on_each_member's_sign": {"agree": 12, "disagree": 0}, "on_each_pair's_order": {"agree": 64, "disagree": 2}, "mean_difference": 0.256, "mean_absolute_difference_as_percent_of_the_mean_size": 6.4, "mean_absolute_difference_in_changes_between_members_as_percent_of_their_mean_size": 16.6}}}, {"quantity": "barrier for exchange with a surface atom, in eV", "methods_and_checks": ["Plane-wave PAW in the DFT code. Sites and paths were searched on a learned potential that was corrected to each member's first method, and were converged in every semilocal one, while any hybrid's values are single points. In an exchange the adatom takes a surface atom's place, and that atom becomes the adatom. On flat faces, mostly of metals, r²SCAN+rVV10's barriers have a median error of 26% against 87 measurements, which misses our mark of 20%. No strained, capped, alloyed or partly covered metal was among them."], "members": [{"member": "1 Ru layer", "note": "Its own record lists a doubt.", "r²SCAN+rVV10": 0.612, "PBEsol": 0.665, "RPBE": 0.62}, {"member": "1 Pd layer", "note": "Its own record lists a doubt.", "r²SCAN+rVV10": 0.754, "PBEsol": 0.326, "RPBE": 0.614}, {"member": "2 Ag layers", "note": "Its own record lists a doubt. In RPBE its slab has a lower, reconstructed top layer, from which any adsorption energy counts.", "r²SCAN+rVV10": 0.823, "PBEsol": 0.828, "RPBE": 0.385}], "agreement": {"margin": 0.02, "all methods": {"on_each_member's_sign": {"agree": 3, "disagree": 0}, "on_each_pair's_order": {"agree": 0, "disagree": 3}}, "PBEsol against r²SCAN+rVV10": {"on_each_member's_sign": {"agree": 3, "disagree": 0}, "on_each_pair's_order": {"agree": 2, "disagree": 1}, "mean_difference": -0.123, "mean_absolute_difference_as_percent_of_the_mean_size": 22.2, "mean_absolute_difference_in_changes_between_members_as_percent_of_their_mean_size": 228.0}, "RPBE against r²SCAN+rVV10": {"on_each_member's_sign": {"agree": 3, "disagree": 0}, "on_each_pair's_order": {"agree": 0, "disagree": 2, "too_close_to_tell": 1}, "mean_difference": -0.19, "mean_absolute_difference_as_percent_of_the_mean_size": 26.8, "mean_absolute_difference_in_changes_between_members_as_percent_of_their_mean_size": 211.4}}}]}